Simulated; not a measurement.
{"formula": "SrSbSe2F", "space_group": "P4/nmm", "property": "Seebeck coefficient against doping and temperature", "of": {"carriers": "holes"}, "method": {"name": "Boltzmann equation at a constant relaxation time, on HSE06's bands with spin–orbit coupling, as our own script fitted them to its levels and r²SCAN's", "program": "The DFT code and BoltzTraP2 26.3.1", "known_error": "In our tests on five undoped semimetals at 300 K, it had the wrong sign in two, and missed the measured coefficients by 8 to 79 μV/K, while it gave another, Fe₂VAl, a false gap of about 1 eV. In later tests with the DFT code on ScAs and WSi₂, whose bands overlap by over 1 eV, it had the right signs, and missed their small coefficients by up to 7 μV/K. In our tests on 16 doped crystals with gaps under 1 eV in r²SCAN, it missed 66 measured coefficients by 20 μV/K in the median, and nine in ten by under 70."}, "notes": ["BoltzTraP2 interpolated the bands from 542 k-points that symmetry leaves distinct, and misses further points near the edges by about 6 meV.", "Each mass is that of one parabolic band with as many holes and the same conductivity or Seebeck coefficient. Those are of the holes alone, and count the undoped crystal's own among them.", "While one sign of carrier conducts, the coefficient depends on how the relaxation time changes with energy, and not on its length. The second set of values has scattering in proportion to the density of states, which in doped crystals missed measurements by more, nearly always falling short, and sometimes had the wrong sign.", "Doping only moves the Fermi level in the static crystal's bands, which is crude at 10²¹ per cm³. Phonon drag and polarons are left out, and whether the crystal can be so doped or so heated isn't calculated.", "The remaining notes are on the crystal's structure and ground state.", "The ground state's two gaps alone don't show whether spin–orbit coupling has inverted the bands."], "caution": "Some of these results are doubtful; see the notes after them.", "structure": {"origin_choice": 2, "cell": {"a": 4.082, "c": 14.319}, "sites": [["Sr", "2c", 0.25, 0.25, 0.099], ["Sb", "2c", 0.25, 0.25, 0.6331], ["Se", "2c", 0.25, 0.25, 0.3894], ["Se", "2c", 0.25, 0.25, 0.8094], ["F", "2a", 0.75, 0.25, 0]], "relaxed_in": "r²SCAN+rVV10", "starting_structure": "a calculated one from the Materials Project"}, "values": {"net_doping_per_cm3": [1e+18, 1e+19, 1e+20, 1e+21], "seebeck_coefficient_microvolt_per_K": {"300 K": [25, 127, 36, null], "600 K": [6, 45, 67, null], "900 K": [-13, 6, 82, null]}, "seebeck_coefficient_with_scattering_by_density_of_states_microvolt_per_K": {"300 K": [40, 114, 13, null], "600 K": [43, 65, 32, null], "900 K": [45, 51, 41, null]}, "seebeck_coefficient_by_axis_microvolt_per_K": {"a": {"300 K": [25, 127, 36, null], "600 K": [7, 45, 67, null], "900 K": [-13, 6, 82, null]}, "c": {"300 K": [-40, 92, -7, null], "600 K": [-55, -25, 22, null], "900 K": [-77, -63, 40, null]}}, "conductivity_over_relaxation_time_1e18_per_ohm_m_s": {"300 K": [2.9, 4.7, 24, null], "600 K": [8.1, 8.5, 22, null], "900 K": [14, 14, 22, null]}, "conductivity_over_relaxation_time_by_axis_1e18_per_ohm_m_s": {"a": {"300 K": [4.3, 7.0, 36, null], "600 K": [12, 13, 34, null], "900 K": [20, 21, 32, null]}, "c": {"300 K": [0.013, 0.016, 0.039, null], "600 K": [0.03, 0.029, 0.04, null], "900 K": [0.043, 0.041, 0.043, null]}}, "undoped_seebeck_coefficient_microvolt_per_K": {"300 K": -1, "600 K": 2, "900 K": -15}, "undoped_seebeck_coefficient_with_scattering_by_density_of_states_microvolt_per_K": {"300 K": 19, "600 K": 40, "900 K": 44}, "undoped_seebeck_coefficient_by_axis_microvolt_per_K": {"a": {"300 K": -1, "600 K": 2, "900 K": -15}, "c": {"300 K": -61, "600 K": -58, "900 K": -78}}, "undoped_conductivity_over_relaxation_time_1e18_per_ohm_m_s": {"300 K": 2.9, "600 K": 8.1, "900 K": 14}, "undoped_conductivity_over_relaxation_time_by_axis_1e18_per_ohm_m_s": {"a": {"300 K": 4.3, "600 K": 12, "900 K": 20}, "c": {"300 K": 0.013, "600 K": 0.03, "900 K": 0.043}}, "undoped_carriers_of_each_sign_per_cm3": {"300 K": 3.4e+18, "600 K": 1.4e+19, "900 K": 3.1e+19}, "fermi_level_below_the_valence_band_top_eV": {"300 K": [-0.02, 0.01, 0.17, null], "600 K": [-0.02, 0.0, 0.16, null], "900 K": [-0.01, 0.01, 0.14, null]}, "conductivity_mass_in_electron_masses": {"300 K": [0.066, 0.071, 0.12, null], "600 K": [0.092, 0.094, 0.13, null], "900 K": [0.12, 0.12, 0.14, null]}, "seebeck_mass_in_electron_masses": {"300 K": [0.38, 0.36, 0.26, null], "600 K": [0.32, 0.31, 0.26, null], "900 K": [0.3, 0.3, 0.3, null]}, "highest_power_factor_over_relaxation_time_1e10_W_per_m_K2_s": {"300 K": 9.4, "600 K": 17, "900 K": 44}, "doping_at_that_power_factor_per_cm3": {"300 K": 2e+19, "600 K": 7e+20, "900 K": 8e+20}, "seebeck_coefficient_at_that_power_factor_microvolt_per_K": {"300 K": 117, "600 K": 50, "900 K": 78}, "gap_of_these_bands_eV": 0.06}, "ground_state": {"method": "r²SCAN+rVV10", "program": "dft", "energy_above_hull_meV_per_atom": 0, "magnetic_order": "none"}, "notes_on_the_results": {"notes": ["The bands are r²SCAN's, corrected by a fit to HSE06's own levels at 48 k-points. Near the edges the fit misses a point that is left out of it by about 14 meV, on average.", "The bands have a gap of 0.06 eV, against a gap of 0.04 eV in r²SCAN with spin–orbit coupling. A narrow gap or an overlap can change much with the method, and these results with it. HSE06 was made self-consistent on a thin k-mesh, which can widen a narrow gap by about 0.05 eV.", "Within 0.3 eV of their top, the valence bands have maxima at a point near k = (0.48, 0, 0.47) (4 valleys). Here k is in the reciprocal axes of the conventional cell. Valleys with a barrier of under 15 meV between them count as one.", "If the real crystal has a gap, even HSE06 may leave it too narrow or closed, since the structure was relaxed without one, which can move the bonds that set it.", "The undoped crystal's own electrons and holes change the coefficient by 10 μV/K or more up to 10¹⁹ per cm³ at 300 K, up to 10¹⁹ at 600 K and up to 10²⁰ at 900 K, and the second set's often at heavier doping and lower temperature too. Those values, of which some even have their sign reversed, hang on the gap, and on giving electrons and holes the same relaxation time.", "The undoped values hang on the gap, and the coefficient above all on the assumption that electrons and holes have the same relaxation time. At 300 and 900 K the two sets disagree even in its sign, so the bands alone don't settle it.", "A null Seebeck coefficient at one doping is where the Fermi level would lie over 0.5 eV beyond the gap, which wasn't calculated.", "The values without an axis are for grains of all orientations side by side. It can conduct under 5% as well along c as it does at best, so the coefficient there is of little use, and a few carriers of the other sign can set it.", "The highest power factor is sought among the dopings of 10¹⁷ to 10²¹ per cm³ that give the coefficient the carriers' own sign, and leave the Fermi level within 0.5 eV of the gap. At 600 and 900 K it is still rising at one of those limits. At 600 and 900 K its coefficient is under 100 μV/K in size, so the carriers' own conduction of heat would leave a poor thermoelectric.", "The remaining notes are on the crystal's structure and ground state.", "The ground state's bands, in r²SCAN+rVV10, touch or overlap only slightly, and that functional can close a real gap."]}, "run_times": {"this_property": ["r²SCAN single point, 2 runs (10 atoms): 8 s (36 k-points) and 18 s (243 k-points) on 4 vCPUs (AMD EPYC).", "r²SCAN single point with band energies, 4 runs (10 atoms, 128 k-points): from 14 s (bands at 31 k-points) to 30 s (bands at 80 k-points) on 4 vCPUs (AMD EPYC), summing to 89 s.", "r²SCAN single point with band energies (10 atoms, 128 k-points, bands at 315 k-points): 16 s on 16 vCPUs (AMD EPYC).", "r²SCAN+SOC single point with band energies, 9 runs (10 atoms, 72 k-points): from 12 s (bands at 6 k-points) to 37 s (bands at 108 k-points) on 16 vCPUs (AMD EPYC), summing to 4.2 min.", "r²SCAN+SOC single point with band energies (10 atoms, 72 k-points, bands at 3 k-points): 32 s on 4 vCPUs (AMD EPYC).", "Gaussian-process model of a hybrid's correction to the bands, 4 runs: 2 s each on 4 vCPUs (Intel Xeon), summing to 8 s.", "HSE06+SOC single point with band energies, 3 runs (10 atoms, 16 k-points, light settings): from 1.9 min (bands at 12 k-points) to 2.8 min (bands at 18 k-points) on 16 vCPUs (AMD EPYC), summing to 6.8 min.", "BoltzTraP2, band interpolation and Boltzmann transport (10 atoms, 6 bands, 542 irreducible k-points): 18 s on 4 vCPUs (Intel Xeon).", "BoltzTraP2, band interpolation and search for valleys (10 atoms, 6 bands, 542 irreducible k-points): 17 s on 4 vCPUs (Intel Xeon).", "Together these used 3.2 vCPU-hours."]}}